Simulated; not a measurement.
{"material": "amorphous SiO₂/largely crystalline HfO₂ with an oxide layer of Th, at 3.6×10¹⁴ cations/cm²", "family": "thinner and thicker dipole layers between amorphous silica and largely crystalline hafnia", "design": {"dopant": "Th", "codopant": null, "share": 50, "cations": 4}, "added_cations_1e14_per_cm2": {"Th": 3.63}, "method": "Learned potentials made this structure. NEP89 quenched the two films, and PET-MAD relaxed them, and then, with every mass set to 25 u, melted the middle of the stack at 5000 K, held it at 3200 K for 4.5 ps, cooled it to 1400 K in 9 ps and then to 100 K, and relaxed it. r²SCAN at 500 eV (PAW, Γ point, dipole correction) then relaxed it for up to 12 steps, towards 0.12 eV/Å. Atoms tagged 0 stayed where the potentials put them, and those tagged 2 moved as one body. The undoped stacks' and crystalline oxides' values were calculated beforehand in the DFT code, with the same PAW files. A threshold shift is the vacuum step of a blank, which is the same stack with a layer of HfO₂, less this stack's. The blank's layer has as many cations as this one. What HSE06 adds to the blank is taken from a blank with eight. No cell was tested for whether bonds still join the silica to the hafnia.", "check_against_measurements": "At this dose the method failed its check. With La, Al and Y, mean shifts from the blank were 0.165 V off, where predicting no shift gives 0.166, though the three came out in the measured order. From the stack with no layer, which wasn't the check's zero, they were 0.05 V off. The measured values were interpolated or scaled from other doses, and the other elements and quantities are unchecked at this one. No measured shift was compared for Th.", "limits": "There is no silicon channel, gate metal or fixed charge, and the layer was put at the interface by hand. The potentials have no explicit long-range electrostatics. PET-MAD's energies favour large dipoles more than r²SCAN's do, so it probably exaggerates differences between layers. The slab's free faces can set its gap. The melt's height is fixed by an assumed volume for each oxide, which the added thickness mostly repeats.", "note": "This is one small glass. Its step scatters from glass to glass by 0.6 to 1.2 V, depending on the layer, so only the mean of many is a prediction. A state's shares are as the DFT code divides it among the atoms, and another division would give other shares.", "zero_of_the_shifts": "The blank only adds HfO₂ to HfO₂, which should shift nothing, yet its vacuum step lies 0.21 ± 0.05 V from that of the stack with no layer, for an unknown cause. So the zero of these shifts is unsure by about that much, and those from the blank were mostly more negative than the measured ones.", "threshold_shift_of_all_cells_V": {"mean": -0.391, "standard_error": 0.071, "cells": 128, "mean_from_the_stack_with_no_layer": -0.178}, "r2SCAN": {"vacuum_step_hafnia_less_silica_eV": -1.44, "slab_gap_eV": 4.067, "highest_filled_state_shares": {"O": 0.9, "Si": 0.01, "Hf": 0.02, "Th": 0.07}, "lowest_empty_state_shares": {"O": 0.4, "Si": 0.0, "Hf": 0.6, "Th": 0.0}, "threshold_shift_V": 0.059, "largest_force_left_eV_per_angstrom": 0.111, "dopants": {"Th": {"effective_coordination_number": 4.97, "oxygen_bond_angstrom": 2.304, "share_of_its_oxygens_on_Si": 0.35, "share_of_its_oxygens_on_Hf": 0.53}}, "Si_O_Si_bridges": 44, "oxygens_on_one_Si": 8, "O_O_bonds": 0}, "structure_from_the_learned_potentials": {"cell_angstrom": [10.5, 10.5, 28.0], "elements": "O O Si O O O O O O O Si O O O Si Si O O Si Si O O Si Si O O Si O Si Si O Si Si Si Si Si O Si Si O Si O Si O O O O O Si O O O O O O Si O O O O O O O Si O O Si O O O O O Hf O O Hf O O O O O Hf Hf Hf O Hf O O O O Hf O O O Hf O O Hf Hf O O O O O O O Hf O O O Hf Hf Hf O O O O O O O O Hf O O O Hf Hf Hf O Hf O Hf O O Hf O O O O Hf Hf Hf O O O Th O O Th O O Th O Th O O", "tags": "010111010010110100001001011111000111000000000101000011110111110111111000211212212211112222212211112211211212211121122121221121121222211211221221111111111111", "positions_angstrom": [[8.918, 8.432, 8.36], [3.086, 10.012, 12.302], [9.775, 1.052, 7.126], [7.681, 9.978, 10.145], [9.686, 8.31, 10.892], [5.405, 0.568, 11.04], [4.837, 8.443, 7.958], [8.637, 4.09, 11.713], [6.283, 1.078, 8.574], [0.777, 1.049, 6.539], [3.124, 5.536, 13.979], [5.702, 6.305, 5.529], [10.428, 2.989, 13.479], [4.991, 6.669, 9.99], [7.134, 6.383, 6.402], [1.455, 10.101, 12.124], [3.78, 4.45, 5.274], [2.109, 9.531, 5.414], [1.842, 8.138, 6.255], [5.511, 2.351, 7.928], [6.353, 6.233, 12.556], [2.535, 3.349, 7.228], [4.111, 5.93, 5.925], [7.818, 3.754, 10.33], [6.579, 3.515, 7.705], [8.533, 8.921, 13.164], [0.501, 1.283, 9.896], [3.123, 5.358, 12.328], [9.788, 8.134, 12.516], [8.416, 8.524, 9.909], [4.159, 5.885, 7.549], [8.142, 3.76, 7.427], [2.794, 3.078, 8.797], [1.397, 2.228, 13.62], [2.242, 4.283, 11.542], [10.114, 3.519, 11.963], [8.94, 2.442, 6.827], [2.239, 0.499, 6.112], [9.228, 8.556, 6.769], [8.087, 7.658, 6.0], [5.133, 6.892, 8.392], [8.111, 5.044, 6.402], [3.501, 2.99, 5.964], [4.367, 2.756, 8.997], [4.866, 2.257, 6.454], [0.942, 10.427, 10.649], [2.849, 6.98, 5.606], [6.563, 4.743, 10.438], [3.508, 9.333, 8.287], [3.264, 0.193, 7.393], [6.653, 6.576, 7.944], [2.259, 8.384, 7.824], [7.432, 7.337, 10.393], [0.666, 4.672, 11.583], [2.334, 2.866, 12.422], [4.392, 9.804, 11.277], [0.204, 7.961, 6.312], [2.582, 4.205, 9.955], [7.434, 2.188, 10.507], [1.649, 5.182, 14.585], [5.275, 8.677, 11.963], [8.682, 7.182, 15.594], [8.663, 4.085, 8.938], [6.725, 0.786, 10.107], [3.595, 9.601, 9.865], [10.314, 2.264, 10.956], [6.306, 6.288, 10.917], [1.834, 1.869, 9.236], [0.1, 3.119, 16.796], [9.102, 10.183, 6.517], [2.8, 1.732, 5.181], [9.939, 0.973, 8.746], [10.363, 8.246, 22.392], [5.082, 10.432, 19.038], [0.051, 0.402, 16.968], [6.862, 2.998, 22.395], [1.574, 2.978, 18.804], [1.615, 4.291, 22.766], [3.362, 1.522, 21.005], [1.405, 8.344, 18.629], [10.361, 9.497, 20.809], [3.362, 2.996, 22.393], [5.103, 1.476, 17.488], [10.363, 9.803, 18.627], [3.594, 8.002, 17.299], [1.745, 6.736, 17.471], [8.613, 1.852, 22.819], [3.362, 6.773, 21.007], [6.864, 6.772, 21.006], [8.611, 9.541, 22.767], [8.613, 5.66, 21.294], [8.654, 0.277, 19.222], [10.363, 6.775, 21.003], [1.611, 1.85, 22.817], [1.629, 1.788, 17.076], [1.032, 0.686, 13.222], [3.246, 0.163, 17.007], [10.346, 4.147, 18.585], [3.363, 8.247, 22.394], [5.112, 1.85, 22.818], [1.668, 0.317, 19.139], [3.43, 7.133, 14.213], [10.362, 1.524, 21.006], [3.518, 2.7, 17.163], [8.567, 5.438, 19.153], [5.113, 7.1, 22.819], [5.101, 6.517, 17.184], [6.862, 9.496, 20.81], [10.362, 4.248, 20.812], [6.825, 0.282, 17.057], [7.082, 9.606, 18.617], [8.345, 6.72, 17.441], [6.864, 8.245, 22.394], [1.625, 5.464, 19.161], [8.602, 3.011, 18.377], [5.108, 4.291, 22.767], [8.609, 4.292, 22.769], [8.897, 8.455, 18.281], [6.863, 1.523, 21.007], [3.317, 5.438, 17.191], [8.615, 7.1, 22.819], [5.112, 0.41, 21.294], [1.156, 7.613, 15.772], [5.158, 2.741, 19.077], [3.362, 4.247, 20.809], [3.372, 4.028, 18.707], [6.833, 3.971, 18.68], [1.611, 0.411, 21.291], [5.1, 5.396, 19.086], [5.112, 5.661, 21.294], [5.112, 9.541, 22.767], [8.611, 0.412, 21.294], [6.862, 4.246, 20.811], [4.871, 9.541, 14.77], [3.17, 9.505, 18.66], [1.61, 9.541, 22.765], [0.838, 8.749, 12.777], [7.284, 2.544, 14.43], [3.362, 9.495, 20.81], [10.362, 2.996, 22.395], [10.251, 5.943, 14.953], [1.612, 5.661, 21.294], [1.611, 7.1, 22.819], [10.348, 5.815, 17.257], [5.845, 6.773, 15.36], [6.585, 4.592, 14.455], [6.832, 5.308, 17.121], [1.947, 2.038, 15.095], [8.581, 2.178, 16.125], [8.824, 4.51, 15.236], [6.47, 7.788, 17.992], [2.838, 9.055, 14.929], [9.869, 6.655, 13.15], [6.475, 8.315, 13.827], [4.371, 4.617, 14.502], [6.441, 2.865, 16.889]]}, "structure_after_r2SCAN": {"cell_angstrom": [10.5, 10.5, 28.0], "elements": "O O Si O O O O O O O Si O O O Si Si O O Si Si O O Si Si O O Si O Si Si O Si Si Si Si Si O Si Si O Si O Si O O O O O Si O O O O O O Si O O O O O O O Si O O Si O O O O O Hf O O Hf O O O O O Hf Hf Hf O Hf O O O O Hf O O O Hf O O Hf Hf O O O O O O O Hf O O O Hf Hf Hf O O O O O O O O Hf O O O Hf Hf Hf O Hf O Hf O O Hf O O O O Hf Hf Hf O O O Th O O Th O O Th O Th O O", "tags": "010111010010110100001001011111000111000000000101000011110111110111111000211212212211112222212211112211211212211121122121221121121222211211221221111111111111", "positions_angstrom": [[8.918, 8.432, 8.36], [3.176, 10.181, 12.25], [9.775, 1.052, 7.126], [7.706, 10.029, 10.138], [9.774, 8.411, 10.806], [5.435, 0.674, 11.027], [4.837, 8.443, 7.958], [8.674, 4.184, 11.702], [6.283, 1.078, 8.574], [0.777, 1.049, 6.539], [3.216, 5.98, 13.808], [5.702, 6.305, 5.529], [10.56, 3.169, 13.448], [5.012, 6.691, 9.987], [7.134, 6.383, 6.402], [1.54, 10.284, 12.124], [3.78, 4.45, 5.274], [2.109, 9.531, 5.414], [1.842, 8.138, 6.255], [5.511, 2.351, 7.928], [6.408, 6.358, 12.517], [2.535, 3.349, 7.228], [4.111, 5.93, 5.925], [7.842, 3.804, 10.342], [6.579, 3.515, 7.705], [8.656, 9.258, 13.002], [0.481, 1.368, 9.889], [3.098, 5.701, 12.164], [9.871, 8.369, 12.432], [8.452, 8.583, 9.896], [4.159, 5.885, 7.549], [8.142, 3.76, 7.427], [2.794, 3.078, 8.797], [1.576, 2.494, 13.558], [2.279, 4.532, 11.442], [10.173, 3.672, 11.925], [8.94, 2.442, 6.827], [2.239, 0.499, 6.112], [9.228, 8.556, 6.769], [8.087, 7.658, 6.0], [5.133, 6.892, 8.392], [8.111, 5.044, 6.402], [3.501, 2.99, 5.964], [4.367, 2.756, 8.997], [4.866, 2.257, 6.454], [0.942, 10.553, 10.687], [2.849, 6.98, 5.606], [6.585, 4.792, 10.436], [3.508, 9.333, 8.287], [3.264, 0.193, 7.393], [6.653, 6.576, 7.944], [2.259, 8.384, 7.824], [7.481, 7.392, 10.389], [0.683, 4.842, 11.503], [2.45, 3.134, 12.337], [4.434, 9.901, 11.202], [0.204, 7.961, 6.312], [2.586, 4.293, 9.867], [7.472, 2.236, 10.513], [1.757, 5.684, 14.485], [5.318, 8.743, 11.798], [8.955, 7.722, 15.507], [8.663, 4.085, 8.938], [6.764, 0.843, 10.099], [3.588, 9.679, 9.839], [10.348, 2.399, 10.932], [6.344, 6.347, 10.89], [1.831, 1.893, 9.23], [0.408, 3.757, 16.699], [9.102, 10.183, 6.517], [2.8, 1.732, 5.181], [9.939, 0.973, 8.746], [10.665, 9.0, 22.261], [5.375, 11.165, 18.93], [0.32, 1.054, 16.853], [7.164, 3.752, 22.263], [1.86, 3.684, 18.726], [1.918, 5.045, 22.635], [3.665, 2.277, 20.873], [1.69, 9.057, 18.489], [10.663, 10.251, 20.677], [3.665, 3.75, 22.261], [5.367, 2.195, 17.371], [10.651, 10.49, 18.517], [3.873, 8.66, 17.215], [2.021, 7.408, 17.361], [8.915, 2.606, 22.687], [3.665, 7.528, 20.875], [7.166, 7.527, 20.875], [8.913, 10.295, 22.635], [8.915, 6.414, 21.162], [8.956, 1.004, 19.097], [10.666, 7.529, 20.871], [1.914, 2.604, 22.685], [1.914, 2.429, 17.021], [1.279, 0.91, 13.246], [3.598, 0.838, 16.893], [10.622, 4.811, 18.466], [3.665, 9.001, 22.262], [5.414, 2.604, 22.687], [1.972, 1.047, 18.984], [3.596, 7.564, 14.018], [10.664, 2.278, 20.874], [3.766, 3.394, 17.05], [8.892, 6.154, 19.057], [5.415, 7.854, 22.687], [5.388, 7.19, 17.098], [7.164, 10.25, 20.678], [10.664, 5.002, 20.681], [7.132, 1.067, 16.993], [7.371, 10.335, 18.503], [8.628, 7.427, 17.373], [7.166, 9.0, 22.262], [1.92, 6.175, 19.048], [8.867, 3.707, 18.269], [5.41, 5.045, 22.636], [8.911, 5.047, 22.637], [9.17, 9.192, 18.146], [7.165, 2.278, 20.875], [3.598, 6.112, 17.055], [8.917, 7.854, 22.687], [5.415, 1.164, 21.162], [1.454, 8.231, 15.664], [5.444, 3.458, 18.951], [3.664, 5.001, 20.677], [3.637, 4.738, 18.586], [7.129, 4.674, 18.57], [1.913, 1.165, 21.16], [5.366, 6.132, 18.978], [5.414, 6.415, 21.163], [5.414, 10.295, 22.635], [8.913, 1.166, 21.162], [7.164, 5.0, 20.679], [5.166, 9.905, 14.593], [3.471, 10.205, 18.525], [1.913, 10.295, 22.633], [0.9, 8.958, 12.758], [7.491, 2.847, 14.359], [3.665, 10.249, 20.678], [10.665, 3.751, 22.263], [10.364, 6.332, 14.892], [1.914, 6.415, 21.163], [1.913, 7.854, 22.687], [10.622, 6.446, 17.141], [6.015, 7.099, 15.226], [6.608, 4.85, 14.439], [7.145, 6.04, 17.119], [2.189, 2.436, 15.008], [8.865, 2.72, 16.01], [8.963, 4.924, 15.149], [6.747, 8.56, 17.772], [3.097, 9.543, 14.822], [9.875, 6.894, 13.066], [6.605, 8.546, 13.613], [4.408, 4.99, 14.312], [6.647, 3.635, 16.701]]}, "run_times": ["melt and quench of 2 cells with the learned potential PET-MAD, 64 runs (156 atoms): 2,173 to 4,870 s each on 4 vCPUs (AMD EPYC, Intel Xeon).", "r²SCAN relaxation, 128 runs (156 atoms): 116 to 802 s each on 16 vCPUs (AMD EPYC, Intel Xeon).", "HSE06 single point, 4 runs (156 atoms): 356 to 681 s each on 16 vCPUs (AMD EPYC, Intel Xeon)."]}